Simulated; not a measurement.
{"molecule": "SnCl3(OCH2CF3)", "what": "The cross section and rate for the ionisation of trichloro(2,2,2-trifluoroethoxo)tin by electrons, with its polarisability, in the gas", "formula": "C2H2Cl3F3OSn", "ligands": {"OCH2CF3": "2,2,2-trifluoroethoxo"}, "about": "Each species is calculated as one molecule in vacuum, in its lowest form found. Molecules are chosen to fill series, and some have never been made.", "series": ["The ions of MCl3(OCH2CF3), in the gas", "The ions of SnCl3X, in the gas"], "method": {"structure": "The lowest form found of the neutral, a singlet, from starts that the learned potential OrbMol-v2 proposed. It was relaxed in ωB97X-D3(BJ), in PySCF.", "cross_section": "The binary-encounter-Bethe (BEB) model of Kim and Rudd (Phys. Rev. A 50, 3954), a formula with no fitted constant, on the binding and kinetic energies of Hartree–Fock orbitals from PySCF 2.15.1. Those are in def2-TZVP. The level with the largest share (34%) of the orbital that ωB97X-D3(BJ)'s ion lacks is moved to ωB97M-V's vertical ionisation energy, as is any that lies above that, and the others keep Hartree–Fock's energies, which are often too deep. The rates depend strongly on those levels, so they're rougher than the peak. It's the total over all the ions that a collision gives, but leaves out excitation followed by autoionisation. Orbitals of like energies are listed together. Atoms beyond Ne have that basis uncontracted, and SBKJC core potentials, after Huo and Kim (Chem. Phys. Lett. 319, 576). Ionisation from those cores is left out.", "on_G₀W₀'s_levels": "The same sum, on ωB97X-D3(BJ)'s orbitals in that basis, with their binding energies from PySCF's G₀W₀ (density-fitted, by analytic continuation), and with no level moved. Each estimates a band of the photoelectron spectrum, without spin–orbit coupling, though beyond about 20 eV a real band often breaks up into satellites. Levels that DFT puts deeper than 40 eV only keep DFT's energies, and are marked so. A level's make-up is Löwdin's, in the free atoms' orbitals.", "dipole_and_polarisability": "ωB97M-V without its VV10 term, in PySCF, with all electrons in x2c-TZVPPall and diffuse functions. The polarisability is the electronic part alone, from the dipole in small static fields."}, "checks_against_measurements": ["On 13 measured peak cross sections of main-group molecules (etchants, CO2 and halides of Si, Ga, Ge and Sn), BEB on Hartree–Fock's levels is off by a mean of 1.54 Å² (20.6%), and it misses the limits that were set beforehand (20% in values, 50% in their differences, and 85% of those with the right sign). Its mean signed error is -9.8%, and its largest is 3.71 Å². Its differences between related molecules are 38% off, and 10 of the 11 that are clearly not zero have the right sign. On those 13, BEB on G₀W₀'s levels is off by 22.7%, and misses the limits too. On 7 more (alcohols, oxides of nitrogen and C2H2), which are too few to judge, the two are off by 12.5% and 20.6%, or 16.1% and 19.5% with a rough value for SiMe4.", "The rates, and the cross sections away from the peak, aren't checked.", "On 240 measured photoelectron bands up to 20 eV, of 50 small closed-shell molecules with no metal (matched in order), G₀W₀ is off by a mean of 0.24 eV (1.6%) and at most 1.0 eV, which passes the limit of 3% that was set beforehand. On 58 measured first bands of closed shells, many with heavy atoms, G₀W₀ is off by a mean of 0.15 eV (1.3%) and at most 0.5 eV, which passes the limit of 3% that was set beforehand. Radicals' aren't checked.", "On 16 measured polarisabilities (of hydrides, halides, three metallocenes and OsO4), ωB97M-V is off by a mean of 0.31 Å³ (3.6%), which passes the limit of 6% that was set beforehand, as do its trends. It had no case like this one, so this counts as unchecked."], "vertical_ionisation_energy_eV": {"ωB97M-V": 11.37, "PBE0-D3(BJ)": 11.07, "r²SCAN-D4": 10.68, "B2GP-PLYP-D3(BJ)": 11.51}, "Hartree–Fock_orbitals_[binding_eV,kinetic_eV,electrons]": [[13.1, 24.2, 2], [13.2, 27.0, 4], [13.4, 34.1, 2], [13.4, 38.0, 2], [13.6, 24.0, 2], [13.7, 38.2, 2, "moved to the ionisation energy"], [14.2, 35.3, 2], [15.1, 23.9, 4], [16.9, 53.8, 2], [17.3, 50.2, 2], [17.8, 49.1, 2], [18.1, 94.2, 2], [18.6, 83.5, 4], [19.3, 58.4, 2], [19.8, 81.7, 2], [20.1, 62.4, 2], [21.9, 58.1, 2], [22.8, 73.7, 4], [25.3, 67.7, 2], [28.7, 59.0, 2], [30.0, 14.6, 4], [30.7, 13.6, 2], [37.5, 68.4, 2], [44.8, 105.1, 4], [47.4, 91.2, 2], [310.9, 436.2, 4], [560.5, 794.5, 2], [717.0, 1013.3, 6]], "BEB_cross_section_Å²": {"12 eV": 0.0544, "15 eV": 1.08, "20 eV": 4.55, "30 eV": 10.6, "50 eV": 16.4, "70 eV": 18.3, "100 eV": 18.4, "200 eV": 15.4, "500 eV": 9.44, "1000 eV": 5.82}, "its_peak": {"eV": 87, "Å²": 18.6}, "BEB_rate_coefficient_for_Maxwellian_electrons_m³_per_s": {"kT = 2 eV": {"value": 1.5e-16, "with_the_methods'_highest_and_lowest_ionisation_energies": [1.5e-16, 1.8e-16]}, "kT = 3 eV": {"value": 1.8e-15, "with_the_methods'_highest_and_lowest_ionisation_energies": [1.8e-15, 2e-15]}, "kT = 5 eV": {"value": 1.6e-14, "with_the_methods'_highest_and_lowest_ionisation_energies": [1.6e-14, 1.6e-14]}, "kT = 10 eV": {"value": 1e-13, "with_the_methods'_highest_and_lowest_ionisation_energies": [1e-13, 1e-13]}}, "on_G₀W₀'s_levels": {"G₀W₀_levels_[binding_eV,kinetic_eV,electrons,make-up]": [[11.8, 59.6, 2, "62% O 2p"], [12.2, 47.2, 2, "51% O 2p, 29% Cl 3p"], [12.4, 24.8, 6, "97% Cl 3p"], [12.8, 23.7, 4, "98% Cl 3p"], [13.1, 29.8, 2, "70% Cl 3p"], [14.2, 25.1, 2, "76% Cl 3p"], [14.3, 29.7, 2, "68% Cl 3p"], [15.2, 70.1, 2, "54% F 2p"], [15.7, 88.7, 4, "89% F 2p"], [15.9, 78.0, 2, "71% F 2p"], [16.4, 63.0, 2, "45% F 2p, 21% O 2p"], [16.8, 64.5, 2, "60% F 2p"], [17.2, 75.8, 2, "84% F 2p"], [17.3, 56.1, 2, "46% F 2p, 22% C 2p"], [18.1, 37.2, 2, "20% C 2p"], [19.6, 49.5, 2, "30% F 2p, 26% C 2p"], [20.7, 74.1, 4, "69% F 2p"], [22.7, 71.4, 2, "47% F 2p"], [25.3, 59.7, 2, "32% C 2s, 20% C 2p"], [25.5, 14.8, 4, "88% Cl 3s"], [26.2, 13.6, 2, "80% Cl 3s"], [31.8, 68.3, 2, "62% O 2s"], [38.6, 105.5, 4, "82% F 2s"], [41.3, 89.4, 2, "68% F 2s, 20% C 2s"], [284.4, 435.7, 4, "100% C 1s", "DFT's"], [524.0, 793.9, 2, "100% O 1s", "DFT's"], [675.1, 1012.8, 6, "100% F 1s", "DFT's"]], "BEB_cross_section_Å²": {"12 eV": 0.0109, "15 eV": 1.69, "20 eV": 5.98, "30 eV": 12.9, "50 eV": 19.2, "70 eV": 21.0, "100 eV": 21.0, "200 eV": 17.4, "500 eV": 10.5, "1000 eV": 6.48}, "its_peak": {"eV": 83, "Å²": 21.3}, "BEB_rate_coefficient_for_Maxwellian_electrons_m³_per_s": {"kT = 2 eV": 2.2e-16, "kT = 3 eV": 2.5e-15, "kT = 5 eV": 2e-14, "kT = 10 eV": 1.3e-13}, "agreement": "Its first level, at 11.81 eV, is 4% above ωB97M-V's vertical ionisation energy. Its peak is 14% above that on Hartree–Fock's levels, and its rate at kT = 3 eV is 36% above theirs."}, "in_ωB97M-V": {"dipole_moment_D": 1.52, "mean_polarisability_Å³": 16.0}, "atoms_in_ωB97X-D3(BJ)_Å": "Sn 0.000 0.000 0.000; Cl 1.447 1.430 -1.013; Cl 0.710 -0.586 2.088; Cl -2.038 1.006 0.113; F 1.905 -2.587 -2.554; C 1.816 -2.763 -1.232; F 2.472 -1.734 -0.645; F 2.465 -3.892 -0.917; C 0.377 -2.817 -0.746; O -0.299 -1.620 -1.025; H -0.128 -3.628 -1.277; H 0.405 -3.056 0.323", "run_times": ["ωB97X-D3(BJ) relaxations of a neutral species, with its vibrations, and its single points in four functionals and with spin–orbit coupling, and its ions at that structure, its Hartree–Fock orbitals and its dipole in small fields, in PySCF (12 atoms): 1,761 s on 8 vCPUs (AMD EPYC).", "ωB97X-D3(BJ) single points of a neutral and its cation, with the neutral's Hartree–Fock orbitals and G0W0 levels, in PySCF (12 atoms): 335 s on 8 vCPUs (AMD EPYC)."]}